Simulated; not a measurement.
{"formula": "Mg3Al2N4", "space_group": "C2/c", "property": "Seebeck coefficient against doping and temperature", "of": {"carriers": "electrons"}, "method": {"name": "Boltzmann equation at a constant relaxation time, on r²SCAN's bands with spin–orbit coupling", "program": "The DFT code and BoltzTraP2 26.3.1", "known_error": "In our only tests with gaps over 1 eV in r²SCAN, on three oxides and TiCoSb, whose gaps reach 2.2 eV, it fell short of all 14 measured coefficients, typically by a third."}, "notes": ["BoltzTraP2 interpolated the bands from 332 k-points that symmetry leaves distinct, and misses further points near the edges by about 1 meV.", "Each mass is that of one parabolic band with as many electrons and the same conductivity or Seebeck coefficient.", "The values without an axis are for grains of all orientations side by side. In so low a symmetry the axes are the conductivity's principal ones, which are found anew at each doping and temperature.", "While one sign of carrier conducts, the coefficient depends on how the relaxation time changes with energy, and not on its length. The second set of values has scattering in proportion to the density of states, which in doped crystals missed measurements by more, nearly always falling short, and sometimes had the wrong sign.", "The highest power factor is sought among the dopings of 10¹⁷ to 10²¹ per cm³ that give the coefficient the carriers' own sign, and leave the Fermi level within 0.5 eV of the gap.", "Doping only moves the Fermi level in the static crystal's bands, which is crude at 10²¹ per cm³. Phonon drag and polarons are left out, and whether the crystal can be so doped or so heated isn't calculated.", "The remaining notes are on the crystal's structure and ground state.", "The gap in r²SCAN is typically 20 to 30% too narrow, by our tests."], "caution": "Some of these results are doubtful; see the notes after them.", "structure": {"cell": {"a": 9.879, "b": 7.23, "c": 5.436, "beta": 90.19}, "sites": [["Mg", "4e", 0, 0.0986, 0.25], ["Mg", "8f", 0.1121, 0.3748, 0.0308], ["Al", "8f", 0.19, 0.1241, 0.6067], ["N", "8f", 0.1195, 0.3364, 0.4348], ["N", "8f", 0.1419, 0.0909, 0.9338]], "relaxed_in": "r²SCAN", "starting_structure": "a calculated one from the Alexandria database"}, "values": {"net_doping_per_cm3": [1e+18, 1e+19, 1e+20, 1e+21], "seebeck_coefficient_microvolt_per_K": {"300 K": [-336, -154, -43, null], "600 K": [-427, -235, -83, null], "900 K": [-481, -286, -117, null]}, "seebeck_coefficient_with_scattering_by_density_of_states_microvolt_per_K": {"300 K": [-287, -115, -23, null], "600 K": [-376, -187, -48, null], "900 K": [-428, -234, -73, null]}, "seebeck_coefficient_by_axis_microvolt_per_K": {"best conducting": {"300 K": [-337, -155, -43, null], "600 K": [-428, -236, -84, null], "900 K": [-482, -288, -119, null]}, "second": {"300 K": [-336, -154, -42, null], "600 K": [-426, -234, -82, null], "900 K": [-480, -285, -116, null]}, "third": {"300 K": [-336, -154, -43, null], "600 K": [-427, -235, -83, null], "900 K": [-481, -286, -116, null]}}, "conductivity_over_relaxation_time_1e18_per_ohm_m_s": {"300 K": [0.093, 0.92, 8.2, null], "600 K": [0.089, 0.88, 8.0, null], "900 K": [0.085, 0.85, 7.8, null]}, "conductivity_over_relaxation_time_by_axis_1e18_per_ohm_m_s": {"best conducting": {"300 K": [0.096, 0.95, 8.6, null], "600 K": [0.093, 0.92, 8.4, null], "900 K": [0.089, 0.88, 8.2, null]}, "second": {"300 K": [0.093, 0.91, 8.0, null], "600 K": [0.088, 0.87, 7.9, null], "900 K": [0.084, 0.83, 7.6, null]}, "third": {"300 K": [0.091, 0.89, 8.0, null], "600 K": [0.087, 0.86, 7.8, null], "900 K": [0.083, 0.82, 7.6, null]}}, "fermi_level_above_the_conduction_band_bottom_eV": {"300 K": [-0.03, 0.04, 0.25, null], "600 K": [-0.13, 0.01, 0.24, null], "900 K": [-0.24, -0.05, 0.22, null]}, "conductivity_mass_in_electron_masses": {"300 K": [0.3, 0.31, 0.34, null], "600 K": [0.32, 0.32, 0.35, null], "900 K": [0.33, 0.33, 0.36, null]}, "seebeck_mass_in_electron_masses": {"300 K": [0.29, 0.3, 0.31, null], "600 K": [0.3, 0.3, 0.31, null], "900 K": [0.3, 0.3, 0.31, null]}, "highest_power_factor_over_relaxation_time_1e10_W_per_m_K2_s": {"300 K": 2.2, "600 K": 6.1, "900 K": 11}, "doping_at_that_power_factor_per_cm3": {"300 K": 1e+19, "600 K": 4e+19, "900 K": 7e+19}, "seebeck_coefficient_at_that_power_factor_microvolt_per_K": {"300 K": -131, "600 K": -136, "900 K": -138}, "gap_of_these_bands_eV": 3.47}, "ground_state": {"method": "r²SCAN", "program": "dft", "energy_above_hull_meV_per_atom": 97, "magnetic_order": "none"}, "notes_on_the_results": {"notes": ["The bands have a gap of 3.47 eV, against a gap of 3.47 eV without spin–orbit coupling.", "Within 0.3 eV of their bottom, the conduction bands have minima at Γ (one valley).", "A null Seebeck coefficient at one doping is where the Fermi level would lie over 0.5 eV beyond the gap, which wasn't calculated."]}, "run_times": {"this_property": ["r²SCAN+SOC single point with band energies, 3 runs (18 atoms, 50 k-points): from 16 s (bands at 59 k-points) to 36 s (bands at 183 k-points) on 16 vCPUs (AMD EPYC), summing to 75 s.", "BoltzTraP2, band interpolation and Boltzmann transport (18 atoms, 10 bands, 332 irreducible k-points): 6 s on 4 vCPUs (AMD EPYC).", "BoltzTraP2, band interpolation and search for valleys (18 atoms, 10 bands, 332 irreducible k-points): 3 s on 4 vCPUs (AMD EPYC).", "Together these used 21 vCPU-minutes."]}}